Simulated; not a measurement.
{"formula": "NiRh4Ga5", "space_group": "P4/mmm", "property": "plasma frequency and Fermi velocity", "method": {"name": "r²SCAN", "program": "The DFT code and BoltzTraP2 26.3.1", "known_error": "In our tests on 28 metals, its plasma frequencies missed the measured ones by 13% in the median and were mostly too high, most of all in the magnets Fe and FeSn, at 1.7 and 2.6 times the measured."}, "notes": ["BoltzTraP2 interpolated the bands from 952 irreducible k-points. The sums over the Fermi surface are at 300 K, without spin–orbit coupling. The plasma frequency is Drude's, unscreened. All electrons are taken to have one mean free path λ, which isn't calculated. Correlations that make electrons heavier are left out."], "structure": {"cell": {"a": 2.999, "c": 14.712}, "sites": [["Ni", "1a", 0, 0, 0], ["Rh", "2g", 0, 0, 0.1935], ["Rh", "2g", 0, 0, 0.3978], ["Ga", "1d", 0.5, 0.5, 0.5], ["Ga", "2h", 0.5, 0.5, 0.091], ["Ga", "2h", 0.5, 0.5, 0.295]], "relaxed_in": "r²SCAN", "starting_structure": "a calculated one from the Alexandria database"}, "values": {"plasma_frequency_eV": 4.47, "rms_fermi_velocity_1e5_m_per_s": 4.91, "resistivity_times_mean_free_path_1e-16_ohm_m2": 15.5, "lowest_plasma_frequency_eV": 3.61, "highest_plasma_frequency_eV": 4.85, "resistivity_times_mean_free_path_along_best_axis_1e-16_ohm_m2": 13.3, "resistivity_times_mean_free_path_along_worst_axis_1e-16_ohm_m2": 23.3}, "ground_state": {"method": "r²SCAN", "program": "dft", "energy_above_hull_meV_per_atom": 18, "magnetic_order": "none"}, "notes_on_the_results": {"notes": ["The plasma frequency is 4.85 eV in the ab plane and 3.61 along c, with a root mean square of 4.47. On their own k-mesh, these sums have 0.42 states per eV and atom at the Fermi level.", "The resistivity times λ is 13.3 × 10⁻¹⁶ Ω m² in the ab plane and 23.3 along c, with a harmonic mean of 15.5."]}, "run_times": {"this_property": ["r²SCAN single point with band energies (10 atoms, 324 k-points, bands at 77 k-points): 18 s on 4 vCPUs (AMD EPYC).", "r²SCAN single point with band energies, 6 runs (10 atoms, 324 k-points): from 8 s (bands at 156 k-points) to 21 s (bands at 952 k-points) on 16 vCPUs (AMD EPYC), summing to 87 s.", "BoltzTraP2, band interpolation and Boltzmann transport, 4 runs (10 atoms, 12 bands): from 6 s (77 irreducible k-points) to 15 s (952 irreducible k-points) on 4 vCPUs (AMD EPYC), summing to 39 s.", "Together these used 27 vCPU-minutes."]}}